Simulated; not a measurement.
{"material": "amorphous Be₀.₇Si₀.₃O₁.₃ on GaN", "family": "amorphous insulators on GaN and silicon carbide", "design": {"channel": "GaN", "host": "Be", "guest": "Si", "share": 0.3, "nitrogen": 0}, "what": "one cell of amorphous Be₀.₇Si₀.₃O₁.₃", "formula": "Be42O78Si18", "method": "Quenched from the melt with the learned potential PET-MAD, which also gave the vibrations, and relaxed with its cell in r²SCAN (our DFT code). The gap with vibrations is from one snapshot, so its difference from the gap at rest is noisy. A gap is at Γ. It passes over one filled level for every 20 anions, and up to as many empty ones that are spread over fewer than ten atoms. The optical permittivity is from r²SCAN in VASP.", "check_against_measurements": {"summary": "Barriers for holes were compared with 18 photoemission values from three groups, mostly of simple oxides on GaN. A change of insulator within one group's values was 0.63 eV off, against 1.03 eV for predicting no change, but among the metal oxides alone it was hardly better than predicting no change. Barriers for electrons failed the same check (1.6 eV off, no better than no change), and oxynitrides, the interface's own dipole and the other properties are unchecked.", "properties": {"barrier for holes": {"bar": "missed, with an error in a change of 0.63 eV, where 0.5 was allowed and predicting no change gives 1.03", "least_change_taken_as_resolved": "0.65 eV"}}, "failed": {"barrier for electrons": "an error in a change of 1.63 eV, against a bar of 0.50 and 1.60 for predicting no change"}}, "known_limit": "Against 12 measured cases on GaN and SiC, ten of this method's conduction edges were within about 0.8 eV, as often high as low. MgO's was about 3 eV too low, and that of an oxide of Al and Ti 1.5 eV too high. So a change in the barrier for electrons between insulators was no better than predicting none.", "caveats": ["By our own rule, a cell is partly crystallised if its cations' strongest Bragg peak is over half a perfect crystal's. Glassy ones have 0.15 to 0.4 of it, and some lie between.", "The hybrid's gaps of these glasses can miss those of real films by about 2 eV either way. Silica's is 9.9 eV against a measured 8.9 (Afanas'ev and Stesmans, 2000), and MgO's barriers on GaN are 2.3 eV for holes and 0.1 for electrons, against a measured 1.2 and 2.8 (Supardan and colleagues, 2019)."], "quench_ps": 14.4, "partly_crystallised": false, "density_g_cm3": 2.345, "optical_permittivity_zz": 2.425, "gap_ev": {"r2scan": 5.422, "hse06": 6.559, "dielectric_dependent_pbe0": 8.951, "dielectric_dependent_pbe0_with_vibrations": 8.812}, "cations": {"Be": {"anions_around": 3.5, "median_bond_angstrom": 1.6}, "Si": {"anions_around": 4.056, "median_bond_angstrom": 1.629}}, "largest_force_left_ev_angstrom": 0.037, "structure_from_learned_potential": {"lattice_angstrom": [[11.486, 0.0, 0.0], [0.0, 11.486, 0.0], [0.0, 0.0, 11.486]], "sites_fractional": [["O", 0.1499, 0.372, 0.0522], ["Be", 0.5876, 0.0706, 0.5362], ["O", 0.3028, 0.8208, 0.2654], ["O", 0.2833, 0.6223, 0.3737], ["Be", 0.0723, 0.7561, 0.6472], ["O", 0.7671, 0.1786, 0.8186], ["Be", 0.8061, 0.8784, 0.0352], ["Be", 0.7579, 0.7073, 0.8729], ["Si", 0.3409, 0.2908, 0.307], ["O", 0.3609, 0.7884, 0.0294], ["Si", 0.6575, 0.4575, 0.3608], ["O", 0.8419, 0.6089, 0.9274], ["O", 0.5675, 0.2248, 0.1886], ["O", 0.571, 0.3516, 0.4142], ["Si", 0.9081, 0.2926, 0.1239], ["O", 0.2837, 0.5238, 0.7078], ["Be", 0.5266, 0.6326, 0.4889], ["Si", 0.359, 0.8197, 0.8873], ["Si", 0.7527, 0.7398, 0.6155], ["O", 0.3591, 0.9914, 0.1093], ["Be", 0.9434, 0.0666, 0.027], ["O", 0.7053, 0.8119, 0.9499], ["Be", 0.6636, 0.9069, 0.239], ["O", 0.0618, 0.2787, 0.4588], ["Si", 0.4207, 0.4864, 0.6964], ["O", 0.5669, 0.9984, 0.2102], ["O", 0.9232, 0.3812, 0.8315], ["O", 0.0557, 0.5863, 0.0105], ["Be", 0.3043, 0.5933, 0.8286], ["O", 0.7587, 0.8479, 0.1654], ["O", 0.2045, 0.171, 0.0629], ["O", 0.9435, 0.4545, 0.5578], ["Be", 0.0379, 0.8945, 0.059], ["Si", 0.9991, 0.0716, 0.675], ["O", 0.0868, 0.711, 0.3024], ["Be", 0.3518, 0.7329, 0.3577], ["O", 0.6276, 0.1229, 0.3985], ["Be", 0.621, 0.3643, 0.9394], ["Be", 0.9539, 0.5819, 0.6062], ["O", 0.8369, 0.9997, 0.3485], ["Be", 0.7685, 0.9751, 0.6597], ["Si", 0.0273, 0.3127, 0.7733], ["O", 0.3175, 0.1677, 0.7236], ["Be", 0.8349, 0.4544, 0.9207], ["Be", 0.8103, 0.4157, 0.5539], ["Be", 0.7733, 0.2102, 0.5837], ["O", 0.498, 0.1774, 0.5668], ["O", 0.1084, 0.3832, 0.678], ["O", 0.0085, 0.1395, 0.3215], ["O", 0.0481, 0.8047, 0.5209], ["O", 0.1232, 0.0522, 0.7476], ["Be", 0.1855, 0.6258, 0.2778], ["O", 0.4236, 0.185, 0.348], ["O", 0.5657, 0.0042, 0.977], ["O", 0.6256, 0.7204, 0.5453], ["Be", 0.806, 0.4985, 0.1604], ["O", 0.423, 0.1748, 0.0041], ["Be", 0.415, 0.4881, 0.9418], ["Si", 0.4454, 0.2098, 0.6939], ["Be", 0.4999, 0.9958, 0.0974], ["Be", 0.4782, 0.45, 0.4443], ["Be", 0.3134, 0.105, 0.0479], ["O", 0.449, 0.3504, 0.7034], ["Be", 0.2227, 0.2869, 0.1354], ["O", 0.9875, 0.3396, 0.2278], ["O", 0.5366, 0.1555, 0.7907], ["O", 0.4929, 0.8421, 0.8458], ["O", 0.2828, 0.5267, 0.9534], ["O", 0.2978, 0.7214, 0.8161], ["O", 0.9774, 0.2064, 0.0293], ["O", 0.455, 0.541, 0.8234], ["O", 0.3704, 0.3209, 0.1662], ["Be", 0.1097, 0.2439, 0.9948], ["Be", 0.167, 0.5303, 0.6454], ["O", 0.1667, 0.4819, 0.5055], ["O", 0.8624, 0.626, 0.1562], ["O", 0.8526, 0.6546, 0.58], ["Si", 0.5661, 0.8356, 0.4723], ["O", 0.6863, 0.9751, 0.7878], ["Be", 0.2044, 0.1636, 0.7799], ["O", 0.2041, 0.2734, 0.2764], ["O", 0.0698, 0.6209, 0.6582], ["O", 0.8724, 0.7731, 0.3544], ["O", 0.1545, 0.8601, 0.1267], ["O", 0.4998, 0.4038, 0.0043], ["O", 0.9716, 0.9927, 0.1438], ["O", 0.5512, 0.5539, 0.3793], ["O", 0.9782, 0.2103, 0.6866], ["O", 0.7022, 0.4576, 0.2292], ["O", 0.2136, 0.5545, 0.1731], ["O", 0.7159, 0.4104, 0.867], ["Be", 0.27, 0.5041, 0.425], ["O", 0.1263, 0.2501, 0.8539], ["Be", 0.8297, 0.748, 0.228], ["O", 0.7572, 0.473, 0.4521], ["Be", 0.067, 0.2668, 0.3083], ["Be", 0.5307, 0.2243, 0.4387], ["Si", 0.4851, 0.2797, 0.0826], ["O", 0.0606, 0.9729, 0.9482], ["O", 0.62, 0.2394, 0.9952], ["O", 0.8903, 0.0043, 0.73], ["Be", 0.0538, 0.9282, 0.4784], ["O", 0.7258, 0.7324, 0.7501], ["O", 0.7661, 0.3273, 0.645], ["O", 0.3545, 0.4012, 0.3969], ["O", 0.8328, 0.0056, 0.9755], ["O", 0.0877, 0.8333, 0.754], ["Si", 0.2962, 0.8635, 0.1302], ["Be", 0.6648, 0.1182, 0.752], ["O", 0.7023, 0.0956, 0.6171], ["Be", 0.7951, 0.8719, 0.4114], ["O", 0.9391, 0.7945, 0.0308], ["Be", 0.9752, 0.1686, 0.4537], ["O", 0.7818, 0.8732, 0.5646], ["Be", 0.7781, 0.3138, 0.7842], ["Be", 0.999, 0.7512, 0.3981], ["Be", 0.5385, 0.1374, 0.9294], ["O", 0.4562, 0.7527, 0.4371], ["O", 0.659, 0.8589, 0.3677], ["O", 0.8007, 0.2109, 0.166], ["Be", 0.8116, 0.0529, 0.8512], ["Be", 0.5457, 0.1178, 0.2817], ["Si", 0.965, 0.0146, 0.2807], ["O", 0.0222, 0.0472, 0.5375], ["Be", 0.1372, 0.8295, 0.2647], ["O", 0.8551, 0.4137, 0.0598], ["Si", 0.1723, 0.5119, 0.049], ["Si", 0.9323, 0.653, 0.031], ["Si", 0.1335, 0.933, 0.8357], ["O", 0.0638, 0.9271, 0.3403], ["Be", 0.6827, 0.216, 0.1168], ["Si", 0.6141, 0.9017, 0.8865], ["O", 0.2727, 0.9345, 0.8731], ["Si", 0.0659, 0.3896, 0.5392], ["Be", 0.766, 0.1151, 0.3918], ["O", 0.4669, 0.5303, 0.5696], ["O", 0.5368, 0.9475, 0.5441], ["O", 0.8417, 0.1914, 0.4705]]}, "structure_after_r2scan": {"lattice_angstrom": [[11.486, 0.107, 0.144], [0.107, 11.51, 0.059], [0.144, 0.059, 11.421]], "sites_fractional": [["O", 0.1508, 0.3715, 0.0506], ["Be", 0.5885, 0.0705, 0.5354], ["O", 0.302, 0.8215, 0.2654], ["O", 0.2875, 0.6232, 0.3718], ["Be", 0.0688, 0.7544, 0.6499], ["O", 0.7662, 0.1787, 0.816], ["Be", 0.807, 0.8802, 0.0367], ["Be", 0.7568, 0.7081, 0.8763], ["Si", 0.3394, 0.2913, 0.3076], ["O", 0.3639, 0.7889, 0.029], ["Si", 0.6591, 0.4583, 0.3588], ["O", 0.8433, 0.6111, 0.9276], ["O", 0.5668, 0.2235, 0.1883], ["O", 0.5725, 0.353, 0.4129], ["Si", 0.9073, 0.2918, 0.1234], ["O", 0.2795, 0.5264, 0.7084], ["Be", 0.5249, 0.6334, 0.4879], ["Si", 0.3619, 0.8204, 0.8862], ["Si", 0.7461, 0.7387, 0.6199], ["O", 0.3593, 0.9917, 0.1092], ["Be", 0.945, 0.0654, 0.0257], ["O", 0.7072, 0.814, 0.9536], ["Be", 0.6629, 0.9063, 0.2414], ["O", 0.059, 0.2796, 0.4573], ["Si", 0.4165, 0.4854, 0.6946], ["O", 0.5644, 0.9968, 0.2127], ["O", 0.9291, 0.3856, 0.8306], ["O", 0.0577, 0.5867, 0.0081], ["Be", 0.3041, 0.5949, 0.8289], ["O", 0.7602, 0.848, 0.1679], ["O", 0.2046, 0.1709, 0.066], ["O", 0.942, 0.4544, 0.5609], ["Be", 0.0382, 0.8932, 0.0592], ["Si", 0.0003, 0.072, 0.6741], ["O", 0.0889, 0.7114, 0.3049], ["Be", 0.3528, 0.7348, 0.3581], ["O", 0.6288, 0.1228, 0.397], ["Be", 0.623, 0.3655, 0.9397], ["Be", 0.9496, 0.5798, 0.613], ["O", 0.8389, 0.9995, 0.3515], ["Be", 0.7706, 0.9744, 0.6598], ["Si", 0.0305, 0.3115, 0.7725], ["O", 0.3196, 0.1607, 0.7244], ["Be", 0.8377, 0.4535, 0.9183], ["Be", 0.8099, 0.4175, 0.5519], ["Be", 0.7711, 0.2113, 0.5807], ["O", 0.4998, 0.1793, 0.5666], ["O", 0.1116, 0.3807, 0.6738], ["O", 0.0104, 0.1392, 0.3193], ["O", 0.0441, 0.8044, 0.5236], ["O", 0.1242, 0.0495, 0.744], ["Be", 0.188, 0.6261, 0.2791], ["O", 0.4233, 0.1862, 0.3505], ["O", 0.566, 0.0045, 0.9777], ["O", 0.6214, 0.7205, 0.5484], ["Be", 0.8082, 0.499, 0.1587], ["O", 0.4242, 0.1766, 0.0043], ["Be", 0.4158, 0.4892, 0.9412], ["Si", 0.4447, 0.209, 0.6946], ["Be", 0.5, 0.995, 0.0995], ["Be", 0.4775, 0.4517, 0.4413], ["Be", 0.3154, 0.1068, 0.049], ["O", 0.4402, 0.3489, 0.7029], ["Be", 0.2228, 0.2869, 0.1358], ["O", 0.9842, 0.3388, 0.2267], ["O", 0.5378, 0.1576, 0.7905], ["O", 0.4961, 0.8445, 0.8451], ["O", 0.2837, 0.5283, 0.9549], ["O", 0.3039, 0.7226, 0.8156], ["O", 0.9787, 0.2052, 0.0285], ["O", 0.4536, 0.539, 0.8194], ["O", 0.3691, 0.3203, 0.1655], ["Be", 0.1113, 0.2432, 0.9951], ["Be", 0.1627, 0.5279, 0.6475], ["O", 0.1631, 0.4843, 0.5012], ["O", 0.8637, 0.6257, 0.1568], ["O", 0.8456, 0.6497, 0.5871], ["Si", 0.5631, 0.8368, 0.4752], ["O", 0.6886, 0.9762, 0.7883], ["Be", 0.2044, 0.1575, 0.7787], ["O", 0.2034, 0.2747, 0.2783], ["O", 0.0645, 0.6193, 0.6624], ["O", 0.8729, 0.7714, 0.3563], ["O", 0.1555, 0.8598, 0.1255], ["O", 0.5009, 0.4051, 0.0042], ["O", 0.9713, 0.9915, 0.1441], ["O", 0.5522, 0.5559, 0.3774], ["O", 0.9804, 0.2104, 0.6881], ["O", 0.7027, 0.4569, 0.2254], ["O", 0.2095, 0.5492, 0.1764], ["O", 0.7186, 0.4111, 0.866], ["Be", 0.2701, 0.5056, 0.4234], ["O", 0.1285, 0.2468, 0.8528], ["Be", 0.8318, 0.7477, 0.23], ["O", 0.759, 0.4734, 0.4477], ["Be", 0.0652, 0.2671, 0.3072], ["Be", 0.5318, 0.2264, 0.4377], ["Si", 0.486, 0.2796, 0.0817], ["O", 0.0601, 0.9734, 0.9472], ["O", 0.6214, 0.2392, 0.9941], ["O", 0.8917, 0.004, 0.7289], ["Be", 0.0539, 0.9274, 0.479], ["O", 0.7154, 0.7331, 0.7555], ["O", 0.7631, 0.3279, 0.6426], ["O", 0.3551, 0.4023, 0.3948], ["O", 0.8333, 0.0076, 0.9764], ["O", 0.0898, 0.8307, 0.7555], ["Si", 0.2967, 0.8647, 0.1296], ["Be", 0.666, 0.1183, 0.7505], ["O", 0.7032, 0.0951, 0.6148], ["Be", 0.7951, 0.8711, 0.4134], ["O", 0.9413, 0.7947, 0.0302], ["Be", 0.9747, 0.169, 0.4522], ["O", 0.779, 0.8707, 0.5675], ["Be", 0.7736, 0.3125, 0.7807], ["Be", 0.9983, 0.75, 0.4009], ["Be", 0.5399, 0.1378, 0.9292], ["O", 0.4553, 0.7556, 0.4378], ["O", 0.6595, 0.8595, 0.3709], ["O", 0.7999, 0.2108, 0.167], ["Be", 0.8118, 0.0535, 0.8515], ["Be", 0.5452, 0.117, 0.2829], ["Si", 0.967, 0.0151, 0.2812], ["O", 0.0228, 0.0481, 0.5356], ["Be", 0.1382, 0.8294, 0.2656], ["O", 0.8569, 0.4136, 0.0576], ["Si", 0.1721, 0.5109, 0.0505], ["Si", 0.9332, 0.6538, 0.0295], ["Si", 0.1345, 0.9311, 0.8339], ["O", 0.0656, 0.9271, 0.3406], ["Be", 0.6834, 0.2141, 0.1159], ["Si", 0.6158, 0.9016, 0.8871], ["O", 0.2726, 0.9338, 0.8714], ["Si", 0.0652, 0.3902, 0.5364], ["Be", 0.7673, 0.1165, 0.3897], ["O", 0.4635, 0.5299, 0.5667], ["O", 0.5337, 0.9495, 0.5464], ["O", 0.8407, 0.1938, 0.4668]]}, "run_times": ["r²SCAN and HSE06 on the channel's crystal in our DFT code (4 atoms): 11 s on 16 vCPUs (Intel Xeon).", "melt, quench and vibrations of the glass with PET-MAD, 6 runs (138 atoms): 3,272 to 3,628 s each on 4 vCPUs (AMD EPYC).", "r²SCAN relaxation of the glass in our DFT code, 6 runs (138 atoms): 117 to 315 s each on 16 vCPUs (AMD EPYC).", "levels of the glass in our DFT code, once with HSE06 and twice with dielectric-dependent PBE0, 6 runs (138 atoms): 166 to 280 s each on 16 vCPUs (AMD EPYC, Intel Xeon).", "melt and quench of the insulator on the channel with PET-MAD, 10 runs (315 atoms): 1,705 to 2,707 s each on 16 vCPUs (AMD EPYC).", "r²SCAN relaxation of the stack in our DFT code, 10 runs (405 atoms): 248 to 1,138 s each on 16 vCPUs (AMD EPYC, Intel Xeon)."]}